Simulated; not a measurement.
{"formula": "Hf3N4", "space_group": "C2/m", "property": "point defect", "of": {"defect": "N vacancy", "site": ["N", "4i", 0.1547, 0, 0.3401]}, "method": {"name": "HSE06 supercell at one k-point, with the atoms held where r²SCAN left them after a search in PBEsol, and corrected for its size", "program": "VASP 6.6.1, with our DFT code for the band gap and the permittivities, and pydefect 0.10.1 for the correction", "known_error": "Seven anion vacancies' levels were 0.5 eV from measured ones on average."}, "notes": ["VASP then ran HSE06 on three of the defect's structures and on the perfect cell, with the atoms held. Those are the states that were stable in r²SCAN or might become so, and the hybrid hasn't tested any other charge. The valence-band top is the perfect cell's highest level, moved by r²SCAN's step from its k-point to the true top, and the gap of 1.9 eV is HSE06's by our DFT code. These values leave out spin–orbit coupling, which hardly changes the ground state's gap.", "The remaining notes are on the crystal's structure and ground state.", "The gap in r²SCAN is typically 20 to 30% too narrow, by our tests."], "caution": "Some of these results are doubtful; see the notes after them.", "structure": {"cell": {"a": 10.579, "b": 3.201, "c": 5.631, "beta": 105.48}, "sites": [["Hf", "2a", 0, 0, 0], ["Hf", "4i", 0.2272, 0, 0.7262], ["N", "4i", 0.1547, 0, 0.3401], ["N", "4i", 0.3799, 0, 0.1098]], "relaxed_in": "r²SCAN", "starting_structure": "a calculated one from the Open Quantum Materials Database"}, "values": {"host_band_gap_eV": 1.89, "stable_charges": [3, 2, 1, 0], "further_charges_may_be_stable": true, "transition_levels": [{"charges": "+3/+2", "above_valence_band_eV": 1.27, "below_conduction_band_eV": 0.62}, {"charges": "+2/+1", "above_valence_band_eV": null, "below_conduction_band_eV": null}, {"charges": "+1/0", "above_valence_band_eV": null, "below_conduction_band_eV": null}]}, "ground_state": {"method": "r²SCAN", "program": "our DFT code", "energy_above_hull_meV_per_atom": 0, "magnetic_order": "none"}, "notes_on_the_results": {"notes": ["Charges from +3 to +1 were calculated, in a supercell of 63 atoms whose images lie 9.6 Å apart. There, at one mean-value k-point, away from Γ, VASP relaxed six defect structures with PBEsol, and then, with r²SCAN, the best at each charge that the defect held. A relaxation stops, often at its first step in the second functional, once it is predicted to gain under 4 meV more in the first or 8 meV in the second, and that gain is counted. One that runs out of steps may have up to 50 meV left. The size correction (after Kumagai and Oba) uses a static permittivity of 31 to 64 by axis. Of two sites it is on the one that is lowest at a charge of +3, by 1.27 eV in PBEsol. Its other charges were started only there, and on another site its levels may differ.", "A carrier that is widely spread in r²SCAN isn't shown to be localised in the hybrid. In so small a cell its exchange with itself and the size correction then make its level too deep, so that isn't settled.", "As the Fermi level rises through the gap, the defect's charge goes from +3 to +2, then +1, then 0. (+3/+2) lies 1.27 eV above the valence-band top and 0.62 eV below the conduction-band bottom. (+2/+1) isn't settled, and came out 1.69 eV above the valence-band top and 0.20 eV below the conduction-band bottom. (+1/0) is shallow: no supercell had that charge, and a hydrogen-like model with a calculated band mass of 0.55 free-electron masses binds it by under 0.01 eV. No negative state was found to be stable in the gap.", "Counting from the valence-band top, the study from r²SCAN's energies, in the same gap, has (+3/+2) at 1.23 eV; (+2/+1) not settled; (+1/0) not settled. Not all of that study's levels are settled.", "At a charge of +3, its 4 nearest Hf (at first 2.10 to 2.16 Å away) move about 0.25 Å outwards. At a charge of +2, with one unpaired electron and 55% of the atoms' spin on three Hf, its 4 nearest Hf (at first 2.10 to 2.16 Å away) move about 0.15 Å outwards. At a charge of +1, its 4 nearest Hf (at first 2.10 to 2.16 Å away) move about 0.1 Å outwards.", "No run was made at a charge of 0, so a deeper state there isn't ruled out. No run was made at a negative charge, since the search stops where PBEsol shows no level of the defect's own for more electrons, so such a state isn't ruled out."]}, "run_times": {"this_property": ["Our DFT code, r²SCAN single point (7 atoms, 108 k-points): 7 s on 4 vCPUs (Intel Xeon).", "Our DFT code, HSE06 single point with band energies (7 atoms, 196 k-points, bands at 4 k-points): 2.3 min on 16 vCPUs (Intel Xeon).", "Our DFT code, r²SCAN single point with band energies (7 atoms, 225 k-points, bands at 4 k-points): 10 s on 4 vCPUs (Intel Xeon).", "Our DFT code, r²SCAN DFPT Γ-point phonons, permittivity and Born charges with their ground state (7 atoms, 240 k-points, further k-points of its own for the field's response): 59 s on 16 vCPUs (AMD EPYC).", "pydefect, finite-size charge corrections, 12 runs: 2 to 3 s each on 4 vCPUs, summing to 26 s.", "Its runs, timed or not, include those on the perfect crystal, and the semilocal search for the defect's structures."]}}